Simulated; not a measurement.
{"formula": "NH4ScAs2O7", "space_group": "P2_1/c", "property": "point defect", "of": {"defect": "O vacancy", "site": ["O", "4e", 0.0054, 0.5153, 0.2749]}, "method": {"name": "DD-RSH-CAM supercell at one k-point, with the atoms held where r²SCAN left them after a search in PBEsol, and corrected for its size", "program": "VASP 6.6.1, with our DFT code for the band gap and the permittivities, and pydefect 0.10.1 for the correction", "known_error": "Seven anion vacancies' levels were 0.2 eV from measured ones on average."}, "notes": ["Only the nearest neighbours are listed, so longer bonds may be left out.", "In our tests on nine oxides of Zn, Cd or main-group metals, DD-RSH-CAM's gap was always wider than the measured one, by 0.7 eV on average. So this gap may be too wide, and levels may lie nearer one edge or both than is given.", "The remaining notes are on the crystal's structure and ground state.", "The gap in r²SCAN is typically 20 to 30% too narrow, by our tests."], "caution": "Some of these results are doubtful; see the notes after them.", "structure": {"cell": {"a": 7.826, "b": 10.795, "c": 8.851, "beta": 107.8}, "sites": [["N", "4e", 0.1793, 0.1552, 0.0542], ["H", "4e", 0.1075, 0.1221, 0.1264], ["H", "4e", 0.0989, 0.2122, -0.0314], ["H", "4e", 0.2113, 0.08, -0.0023], ["H", "4e", 0.2967, 0.1964, 0.1214], ["Sc", "4e", 0.238, 0.6055, 0.2591], ["As", "4e", 0.1321, 0.5937, 0.8298], ["As", "4e", 0.4411, 0.6332, 0.6915], ["O", "4e", 0.0054, 0.5153, 0.2749], ["O", "4e", 0.0822, 0.7315, 0.741], ["O", "4e", 0.1467, 0.5964, 0.019], ["O", "4e", 0.306, 0.6121, 0.5075], ["O", "4e", 0.3435, 0.5493, 0.8156], ["O", "4e", 0.3582, 0.0691, 0.776], ["O", "4e", 0.4591, 0.7199, 0.2565]], "relaxed_in": "r²SCAN", "starting_structure": "a measured one from the Crystallography Open Database"}, "values": {"host_band_gap_eV": 8.52, "stable_charges": [2, 0], "further_charges_may_be_stable": true, "transition_levels": [{"charges": "+2/0", "above_valence_band_eV": 4.07, "below_conduction_band_eV": 4.45}]}, "ground_state": {"method": "r²SCAN", "program": "our DFT code", "energy_above_hull_meV_per_atom": 20, "magnetic_order": "none"}, "notes_on_the_results": {"notes": ["The perfect crystal gains by a distortion that a defect or a carrier set off in another calculation, so it is probably unstable at 0 K, and these numbers are for the undistorted form.", "Charges from +2 to 0 were calculated, in a supercell of 120 atoms whose images lie 9.9 Å apart. There, at one mean-value k-point, away from Γ, VASP relaxed ten defect structures with PBEsol, and then, with r²SCAN, the best at each charge that the defect held. A relaxation stops, often at its first step in the second functional, once it is predicted to gain under 4 meV more in the first or 8 meV in the second, and that gain is counted. One that runs out of steps may have up to 50 meV left. The size correction (after Kumagai and Oba) uses a static permittivity of 7.8 to 8.7 by axis. Of two sites it is on the one that is lowest at a charge of +2, by 0.70 eV in PBEsol. Its other charges were started only there, and on another site its levels may differ. Of the seven sites that O has, only three were calculated.", "VASP then ran DD-RSH-CAM on three of the defect's structures and on the perfect cell, with the atoms held. Those are the states that were stable in r²SCAN or might become so, and the hybrid hasn't tested any other charge. The valence-band top is the perfect cell's highest level, moved by r²SCAN's step from its k-point to the true top, and the gap of 8.5 eV is DD-RSH-CAM's by our DFT code. DD-RSH-CAM's share of exact exchange falls from 100% at short range to 35% at long range, which is the inverse of the crystal's electronic permittivity, and is half way between at 0.4 Å.", "As the Fermi level rises through the gap, the defect's charge goes from +2 to 0. (+2/0) lies 4.07 eV above the valence-band top and 4.45 eV below the conduction-band bottom. It takes more than one electron at once (negative U), and there the charge +1 lies 0.84 eV higher. No negative state was found to be stable in the gap.", "Counting from the valence-band top, the study from r²SCAN's energies, in HSE06's gap of 5.9 eV, has (+2/0) at 2.20 eV. That puts (+2/0) 3.69 eV below HSE06's conduction-band bottom.", "At a charge of +2, one As atom nearby moves 1.3 Å away from the site, and then has 4 O at 1.63 to 1.81 Å. At a charge of 0, its nearest As (at first 1.67 Å away) moves about 0.25 Å inwards, and its nearest H (at first 1.83 Å away) moves about 0.4 Å outwards.", "At a charge of 0, DD-RSH-CAM leaves a force of 1.9 eV/Å, net of any in the perfect cell, on an atom, so that state might gain up to some tenths of an eV by relaxing.", "At a charge of 0 at least one starting structure didn't settle, or rearranged the whole cell, and is left out. It didn't settle on every site, so a lower one may have been missed. No run was made at a negative charge, since the search stops where PBEsol shows no level of the defect's own for more electrons, so such a state isn't ruled out.", "The remaining notes are on the crystal's structure and ground state.", "Learned potentials relaxed some other structures of this formula and put them higher, and DFT didn't calculate them, so one may still be lower."]}, "run_times": {"this_property": ["Our DFT code, r²SCAN DFPT permittivity and Born charges with their ground state (60 atoms, 16 k-points, further k-points of its own for the field's response): 48 s on 16 vCPUs (Intel Xeon).", "Our DFT code, RPA@r²SCAN dielectric matrix at one q-point with its ground state (60 atoms, 1 k-point, 2,970 empty bands, 100 eV screening cutoff): 2.4 min on 16 vCPUs (Intel Xeon).", "Our DFT code, DD-RSH-CAM single point (60 atoms, 8 k-points): 2.0 min on 32 vCPUs (Intel Xeon).", "Our DFT code, r²SCAN single point, 2 runs (60 atoms): 6 s (16 k-points) and 25 s (60 k-points) on 16 vCPUs.", "Our DFT code, HSE06 single point (60 atoms, 8 k-points): 3.4 min on 32 vCPUs (Intel Xeon).", "Our DFT code, r²SCAN single point with band energies (60 atoms, 36 k-points, bands at 4 k-points): 23 s on 16 vCPUs (Intel Xeon).", "Our DFT code, r²SCAN DFPT Γ-point phonons, permittivity and Born charges with their ground state (60 atoms, 16 k-points, further k-points of its own for the field's response): 6.0 min on 16 vCPUs (Intel Xeon).", "pydefect, finite-size charge corrections, 10 runs: 2 to 3 s each on 4 vCPUs, summing to 23 s.", "Its runs, timed or not, include those on the perfect crystal, and the semilocal search for the defect's structures."]}}